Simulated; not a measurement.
{"formula": "Cu3(AsO4)2", "space_group": "P2_1/c", "property": "surface energy and band edges", "of": {"face": "(1 0 0)", "termination": "Cu, with half a plane of O at 0.69 Å and O at 1.84 Å beneath it as cut"}, "method": {"name": "r²SCAN on a slab, with HSE06 for the band edges that are marked so", "program": "dft", "known_error": "Magnets with a gap are untested, and on ten faces of other crystals ionisation energies were on average 0.8 eV too low in r²SCAN and 0.4 eV off in HSE06, and up to 1.7 and 1.1 too low."}, "notes": ["The slab was started in the crystal's magnetic order, and no other was tried at the face.", "The band edges are the crystal's own, and leave out the face's states in the gap.", "The moments are sizes, for each element's outermost atoms, however deep those lie. Each is within a sphere whose radius is about 0.4 of its atom's shortest bond, so a change in that bond at the face changes the value by that alone.", "The cut isn't flat, but goes round some atoms.", "The cut breaks 13.6 Cu–O (1.94 Å) bonds per nm², besides 6.8 Cu–O (2.77 Å) contacts, for the two new faces together.", "The slab's atoms weren't shaken in DFT, so any distortion that orders the orbitals at the face may have been missed. In our tests with a U on six faces whose ions have a choice of orbitals, shaking lowered two surface energies, by 12 and 23%.", "The slab is bare and stoichiometric. A learned potential (PET-OMat) chose its cut and starting positions, from which r²SCAN relaxed it, with its middle held. A reconstruction may have been missed.", "The remaining notes are on the crystal's structure and ground state.", "r²SCAN can choose the wrong magnetic order, or give one to a crystal that really has none."], "caution": "Some of these results are doubtful; see the notes after them.", "structure": {"cell": {"a": 5.416, "b": 11.589, "c": 5.092, "beta": 111.84}, "sites": [["Cu", "2a", 0, 0, 0], ["Cu", "4e", 0.3559, 0.1639, 0.7488], ["As", "4e", 0.2352, 0.6147, 0.1088], ["O", "4e", 0.0417, 0.1845, 0.4079], ["O", "4e", 0.2306, 0.0106, 0.7913], ["O", "4e", 0.2792, 0.5823, 0.805], ["O", "4e", 0.493, 0.1881, 0.1709]], "relaxed_in": "r²SCAN", "starting_structure": "a measured one from the Crystallography Open Database", "slab": {"atoms": 104, "thickness_A": 20.1, "surface_cell": {"a": 5.09, "b": 11.59, "gamma": 90.0}}}, "values": {"surface_energy_J_per_m2": 0.85, "ionisation_energy_eV": 6.4, "electron_affinity_eV": 5.17, "ionisation_energy_hse06_eV": 7.48, "electron_affinity_hse06_eV": 3.69, "gap_at_face_eV": 1.03, "filled_surface_states_above_valence_top_eV": 0.21, "tensile_surface_stress_averaged_over_directions_N_per_m": -2.0, "outer_atoms_move_out_from_slab_middle_A": {"Cu": -1.11}, "moment_within_spheres_of_topmost_atoms_μB": {"Cu": 0.63}, "their_moment_within_spheres_in_the_crystal_μB": {"Cu": 0.68}}, "ground_state": {"method": "r²SCAN", "program": "dft", "energy_above_hull_meV_per_atom": 0, "magnetic_order": "antiferromagnetic"}, "notes_on_the_results": {"notes": ["Relaxing moves Cu atoms by up to 1.2 Å, so the values are of a face that has rearranged, and may no longer end as it was cut.", "The surface energy isn't converged with thickness, or else the two slabs' spins or orbitals are in different states: a thinner slab gives 1.07 J/m².", "The gap at the face isn't converged with thickness: a thinner slab's is at most 0.53 eV.", "The surface stress isn't converged with thickness: a thinner slab gives -1.3 N/m.", "The remaining notes are on the crystal's structure and ground state.", "Without a U, the gap in r²SCAN of a compound with moments on an open d shell can be several times too narrow."]}, "run_times": {"this_property": ["The learned potential PET-OMat, first guess at the structure, which DFT may not use (26 atoms): 13 s on 4 vCPUs (Intel Xeon).", "The learned potential PET-OMat, screening and relaxations of candidate slabs, 5 runs: from 2.9 min (at most 96 atoms, 1 face) to 5.7 min (at most 96 atoms, 10 faces) on 16 vCPUs, summing to 20 min.", "r²SCAN relaxation in a fixed cell (26 atoms, 12 k-points, spin-polarised, cell with vacuum, 5 steps): 33 s on 16 vCPUs (AMD EPYC).", "r²SCAN single point, 2 runs (26 atoms, spin-polarised): 90 s (108 k-points) and 1.8 min (36 k-points, cell with vacuum) on 4 vCPUs.", "r²SCAN single point, 2 runs (26 atoms, spin-polarised): 2.1 min (750 k-points) and 4.0 min (700 k-points) on 16 vCPUs (AMD EPYC).", "r²SCAN relaxation in a fixed cell, 6 runs (spin-polarised, cell with vacuum): from 1.7 min (78 atoms, 6 k-points, 7 steps) to 39 min (130 atoms, 21 k-points, 13 steps) on 16 vCPUs, summing to 52 min.", "r²SCAN single point, 13 runs (spin-polarised): from 11 s (26 atoms, 48 k-points) to 45 min (130 atoms, 50 k-points, cell with vacuum) on 16 vCPUs, summing to 1.8 h.", "r²SCAN single point (130 atoms, 50 k-points, spin-polarised, cell with vacuum): 13 min on 32 vCPUs (Intel Xeon).", "r²SCAN single point with band energies, 3 runs (spin-polarised): from 10 s (26 atoms, 24 k-points, bands at 1 k-point) to 5.2 min (52 atoms, 36 k-points, bands at 38 k-points, cell with vacuum) on 16 vCPUs, summing to 9.7 min.", "r²SCAN single point with band energies (130 atoms, 50 k-points, bands at 22 k-points, spin-polarised, cell with vacuum): 20 min on 32 vCPUs (Intel Xeon).", "HSE06 single point with band energies (26 atoms, 24 k-points, bands at 4 k-points, spin-polarised): 88 s on 16 vCPUs (Intel Xeon).", "HSE06 single point, 2 runs (spin-polarised, cell with vacuum): 1.9 min (26 atoms, 12 k-points) and 15 min (78 atoms, 8 k-points) on 16 vCPUs.", "Together these used 75 vCPU-hours.", "These runs were for 4 cuts of its faces together."]}}